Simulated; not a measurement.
{"formula": "AlSiTe", "space_group": "R-3m", "property": "Seebeck coefficient against doping and temperature", "of": {"carriers": "electrons"}, "method": {"name": "Boltzmann equation at a constant relaxation time, on r²SCAN's bands with spin–orbit coupling and without rVV10", "program": "The DFT code and BoltzTraP2 26.3.1", "known_error": "In our only tests with gaps over 1 eV in r²SCAN, on three oxides and TiCoSb, whose gaps reach 2.2 eV, it fell short of all 14 measured coefficients, typically by a third. Our checks add no k-points between the lines that a note describes, so a value can occasionally be off by several times what they show, above all where many bands cross near an edge, as in a supercell."}, "notes": ["Each mass is that of one parabolic band with as many electrons and the same conductivity or Seebeck coefficient. Those are of the electrons alone, and count the undoped crystal's own among them.", "The values without an axis are for grains of all orientations side by side.", "While one sign of carrier conducts, the coefficient depends on how the relaxation time changes with energy, and not on its length. The second set of values has scattering in proportion to the density of states, which in doped crystals missed measurements by more, nearly always falling short, and sometimes had the wrong sign.", "Doping only moves the Fermi level in the static crystal's bands, which is crude at 10²¹ per cm³. Phonon drag and polarons are left out, and whether the crystal can be so doped or so heated isn't calculated.", "The remaining notes are on the crystal's structure and ground state.", "Without spin–orbit coupling, a narrow gap in r²SCAN+rVV10 of a compound of Sb, Te, Hg or Tl can be too wide as well as too narrow."], "caution": "Some of these results are doubtful; see the notes after them.", "values": {"net_doping_per_cm3": [1e+18, 1e+19, 1e+20, 1e+21], "seebeck_coefficient_microvolt_per_K": {"300 K": [-595, -397, -206, -71], "600 K": [-690, -491, -296, -120], "900 K": [-714, -543, -346, -160]}, "seebeck_coefficient_with_scattering_by_density_of_states_microvolt_per_K": {"300 K": [-558, -361, -168, -49], "600 K": [-637, -439, -244, -83], "900 K": [-513, -488, -294, -117]}, "seebeck_coefficient_by_axis_microvolt_per_K": {"a": {"300 K": [-600, -402, -212, -76], "600 K": [-701, -503, -307, -128], "900 K": [-742, -554, -357, -168]}, "c": {"300 K": [-583, -385, -190, -47], "600 K": [-654, -456, -259, -82], "900 K": [-605, -496, -300, -113]}}, "conductivity_over_relaxation_time_1e18_per_ohm_m_s": {"300 K": [0.04, 0.4, 4.1, 45], "600 K": [0.042, 0.42, 4.3, 44], "900 K": [0.043, 0.42, 4.2, 42]}, "conductivity_over_relaxation_time_by_axis_1e18_per_ohm_m_s": {"a": {"300 K": [0.043, 0.43, 4.4, 55], "600 K": [0.048, 0.48, 4.9, 54], "900 K": [0.052, 0.51, 5.1, 53]}, "c": {"300 K": [0.035, 0.35, 3.5, 25], "600 K": [0.03, 0.3, 3.0, 22], "900 K": [0.027, 0.25, 2.4, 19]}}, "undoped_seebeck_coefficient_microvolt_per_K": {"600 K": 182, "900 K": 71}, "undoped_seebeck_coefficient_with_scattering_by_density_of_states_microvolt_per_K": {"600 K": 849, "900 K": 566}, "undoped_seebeck_coefficient_by_axis_microvolt_per_K": {"a": {"600 K": -416, "900 K": -359}, "c": {"600 K": 680, "900 K": 487}}, "undoped_conductivity_over_relaxation_time_1e18_per_ohm_m_s": {"600 K": 0.00016, "900 K": 0.011}, "undoped_conductivity_over_relaxation_time_by_axis_1e18_per_ohm_m_s": {"a": {"600 K": 0.00011, "900 K": 0.0081}, "c": {"600 K": 0.00026, "900 K": 0.017}}, "undoped_carriers_of_each_sign_per_cm3": {"600 K": 1400000000000000.0, "900 K": 1e+17}, "fermi_level_above_the_conduction_band_bottom_eV": {"300 K": [-0.11, -0.05, 0.02, 0.16], "600 K": [-0.28, -0.16, -0.03, 0.15], "900 K": [-0.47, -0.29, -0.11, 0.12]}, "conductivity_mass_in_electron_masses": {"300 K": [0.7, 0.7, 0.69, 0.62], "600 K": [0.67, 0.67, 0.66, 0.65], "900 K": [0.67, 0.67, 0.67, 0.67]}, "seebeck_mass_in_electron_masses": {"300 K": [2.2, 2.2, 2.2, 2.4], "600 K": [2.3, 2.3, 2.3, 2.3], "900 K": [2.3, 2.3, 2.3, 2.2]}, "highest_power_factor_over_relaxation_time_1e10_W_per_m_K2_s": {"300 K": 25, "600 K": 65, "900 K": 110}, "doping_at_that_power_factor_per_cm3": {"300 K": 7e+20, "600 K": 7e+20, "900 K": 1e+21}, "seebeck_coefficient_at_that_power_factor_microvolt_per_K": {"300 K": -91, "600 K": -142, "900 K": -160}, "with_a_coefficient_of_at_least_100_microvolt_per_K": {"highest_power_factor_over_relaxation_time_1e10_W_per_m_K2_s": {"300 K": 24}, "doping_at_that_power_factor_per_cm3": {"300 K": 5e+20}, "seebeck_coefficient_at_that_power_factor_microvolt_per_K": {"300 K": -102}}, "gap_of_these_bands_eV": 1.13}, "structure": {"cell": {"a": 3.993, "c": 35.346}, "sites": [["Al", "6c", 0, 0, 0.2458], ["Si", "6c", 0, 0, 0.177], ["Te", "6c", 0, 0, 0.3842]], "relaxed_in": "r²SCAN+rVV10", "starting_structure": "a calculated one, made by putting other elements into a structure from the Materials Project or the Crystallography Open Database and relaxing it with the learned potential PET-OMat"}, "ground_state": {"method": "r²SCAN+rVV10", "program": "dft", "energy_above_hull_meV_per_atom": 0, "magnetic_order": "none"}, "notes_on_the_results": {"notes": ["The undoped crystal's own electrons and holes change the coefficient by 10 μV/K or more up to 10¹⁸ per cm³ at 900 K, and the second set's often at heavier doping and lower temperature too. Those values hang on the gap, and on giving electrons and holes the same relaxation time. r²SCAN usually makes a gap too narrow. HSE06 gives these bands a gap of 1.44 eV.", "The bands have a gap of 1.13 eV, against a gap of 1.18 eV without spin–orbit coupling.", "Within 0.3 eV of their bottom, the conduction bands have minima at the zone-boundary point k = (0, 0.5, 1) (3 valleys) and at the zone-boundary point k = (0, 0.5, 1) (3 valleys, 0.10 eV higher). Here k is in the reciprocal axes of the conventional cell. Valleys with a barrier of under 15 meV between them count as one. Where two bands cross, the interpolation can make the crossing look like a valley.", "The sums count the calculated bands' states within 1.2 eV of the band edges, with BoltzTraP2's limit on the Fermi function's argument (fd._FD_XMAX) set to 60. For the second set, our script finds the mean squared velocity at each energy in bins of 0.005 meV, on up to eight randomly shifted k-meshes.", "BoltzTraP2 interpolated the bands from 1,184 k-points that symmetry leaves distinct, and misses further points near the edges by about 1 meV. The crystal's lattice planes lie up to 11.8 Å apart, so each k-point near a band edge was put on a line of 16 across the zone, at right angles to those planes. As a check, the sums were repeated with lines of half as many, and with a Fourier series that is smoother from one line to the next, each time with other random shifts. That changes the given tables of Seebeck coefficients and conductivities by 1% or less, with a coefficient's size taken as at least 86 μV/K and at most 500.", "The undoped values hang on the gap, and the coefficient above all on the assumption that electrons and holes have the same relaxation time. At 600 K they hold only for a perfect crystal, since a real one's defects can outnumber so few carriers. At 300 K so few carriers cross the gap that they aren't given.", "The highest power factor is sought among the dopings of 10¹⁷ to 10²¹ per cm³ that give the coefficient the carriers' own sign, and leave the Fermi level within 0.5 eV of the gap. At 900 K it is still rising at one of those limits. At 300 K its coefficient is under 100 μV/K in size, so the carriers' own conduction of heat would leave a poor thermoelectric."]}, "run_times": {"this_property": ["r²SCAN single point, 2 runs (6 atoms): 7 s (100 k-points) and 10 s (338 k-points) on 4 vCPUs (AMD EPYC).", "r²SCAN single point with band energies, 3 runs (6 atoms, 100 k-points): from 5 s (bands at 26 k-points) to 11 s (bands at 60 k-points) on 4 vCPUs (AMD EPYC), summing to 24 s.", "r²SCAN+SOC single point with band energies, 3 runs (6 atoms, 100 k-points): from 8 s (bands at 42 k-points) to 16 s (bands at 130 k-points) on 16 vCPUs (Intel Xeon), summing to 39 s.", "r²SCAN+SOC single point with band energies, 4 runs (6 atoms, 100 k-points): from 55 s (bands at 225 k-points) to 64 s (bands at 226 k-points) on 4 vCPUs (Intel Xeon), summing to 4.0 min.", "BoltzTraP2, band interpolation and Boltzmann transport, 3 runs (6 atoms, 9 bands): from 17 s (600 irreducible k-points) to 24 s (1,184 irreducible k-points) on 4 vCPUs (AMD EPYC), summing to 61 s.", "BoltzTraP2, band interpolation and search for valleys (6 atoms, 9 bands, 288 irreducible k-points): 3 s on 4 vCPUs (AMD EPYC).", "Together these used 33 vCPU-minutes."]}}